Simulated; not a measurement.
{"title": "On YF₃(010), one Y atom takes 2 CH₃ in exchange for the surface's halide", "sort": "ligand exchange", "process": "A model of a step in thermal atomic layer etching. Materials and reagents are varied systematically, so this pair needn't be a known or workable etch.", "surface": "YF₃(010). The reacting atom is one of the top Y atoms, chosen for its low coordination. It starts with 8 F as neighbours, of which no F is terminal.", "notation": "Each energy is that of its equation's right side less the left, so it's negative where energy is released. What isn't in square brackets is a gas.", "series": [{"series": "On fluorides and fluorinated surfaces, a metal atom takes 2 CH₃ in exchange for the surface's halide", "what_changes": "the surface", "here": "YF₃(010)"}, {"series": "On YF₃(010), one Y atom takes 2 of an anionic ligand in exchange for the surface's halide", "what_changes": "the ligand", "here": "CH₃"}, {"series": "On YF₃(010), one Y atom takes one CH₃ after another", "what_changes": "their number", "here": 2}], "method": {"slab": "The slab was cut from the crystal, at r²SCAN+rVV10's lattice, as a stoichiometric and nonpolar one whose ending the learned potential PET-MAD chose. Both its sides were relaxed in r²SCAN+rVV10 before its lowest atoms were held. For this record DFT relaxed all but the 36 held atoms of the slab's 144 (Y₃₆F₁₀₈), in a periodic cell of 13.02 by 13.46 Å at 71° (1.66 nm²) that is 30 Å high.", "dft": "Plane-wave PAW DFT in our DFT code, with a cutoff of 570 eV (around which the plane waves fade out), the Γ point alone, Gaussian smearing of 0.02 eV and a dipole correction. Each gas is one molecule in a box, at the same cutoff. Structures were converged on r²SCAN+rVV10's own forces, to 0.03 eV/Å unless a doubt says otherwise, by our optimiser, in which a learned potential only chooses the next point. Each energy is then a single point with a search for lower electronic states, magnetic ones included. The values in HSE06-D3(BJ), rev-vdW-DF2, RPBE and ωB97M-V are such single points on r²SCAN+rVV10's structures, and not those methods' own minima or saddles. RPBE has no dispersion term, so can put a state that dispersion binds, as it does a large adsorbed molecule, far too high.", "search": "Each changed surface was searched with the potential PET-MAD-S 1.6, learned from r²SCAN without spin, with D3(BJ) added, in 144 to 480 relaxations from random starts, short hot dynamics, ligands placed anew and hops of anions. Only forms in which every ligand is whole and bonded to the reacting atom, and no other metal atom has moved by over 1.6 Å, were counted. Those counts include a deeper search, from new starts and with more moves of anions, for the surface with 2 CH₃ on its Y atom and 2 F fewer and the surface without its Y atom and 3 F. The vacancy was also searched without the limit on moves, which gained 0.1 eV at most. Molecules' shapes and spins were searched with the learned potential OrbMol-v2. DFT relaxed the lowest one or few of each, and its own lowest is given. A lower form may exist.", "crystal": "The bulk crystal is YF₃ in the space group Pnma, relaxed in r²SCAN+rVV10, with a 4×3×5 mesh of k-points."}, "known_errors": ["This sort missed our check against the temperatures at which chlorosilanes and TiCl₄ begin to etch fluoride powders, which tests only an order. Over 17 cases, the energy of an atom's whole removal from one flat face in r²SCAN+rVV10 put 28 of 38 like pairs (74%) in the measured order, where the mark was 75% and chance gives 50%. Those cases rest on seven slabs, and no other ligand or sort of surface was tested.", "A search with twice the effort and another seed led DFT to a form of one of the changed surfaces over 0.1 eV lower in 11 of 46 repeated cases (by up to 1.33 eV). Those repeats were made without any deeper search. On halides, slabs with 1.5 to 2.1 times the atoms changed 12 cases' energies by 0.076 eV on average (2.1% of their mean size), and by at most 0.22. VASP, on the same structures and where it found the same total moments, changed 26 cases' energies by 0.035 eV on average (1.3% of their mean size), and by at most 0.18. A finer k-mesh changed 24 cases' energies by 0.007 eV on average (0.2% of their mean size), and by at most 0.08.", "With two or more ligands on the atom, one search alone can miss a far lower form. ", "Molecules and crystals passed our check of the changes between like cases, against measured or tabulated enthalpies, which include the vibrations that these energies lack. r²SCAN+rVV10's mean errors, with their shares of the enthalpies' mean size, were 0.17 eV (5%) for 19 sublimations of halides, 0.10 eV (9%) for 13 gaseous dimers and adducts, 0.31 eV (33%) for 9 gas reactions that each exchange two to four F for Cl (half of it from InF₃ alone) and 0.33 eV (35%) for 4 reactions that form gaseous acetylacetonates. In the first two groups its values mostly lie above the enthalpies. On r²SCAN+rVV10's structures the four shares were 4, 8, 50 and 52% in HSE06-D3(BJ); 11, 10, 39 and 46% in rev-vdW-DF2; 43, 42, 41 and 53% in RPBE; 4, 5, 35 and 24% in ωB97M-V.", "Energies are electronic ones, extrapolated to no smearing, with no zero-point, thermal or entropy terms and no spin–orbit coupling. They hold for this slab and coverage, and the slab's size wasn't varied for this case.", "These are differences between minima. No barrier was calculated, nor any decomposition of the ligands, and each gas is the one written molecule, though some would condense or form larger ones."], "values": [{"quantity": "energy to take up the last ligand from its acid", "definition": "[the surface with 1 CH₃ on its Y atom and 1 F fewer] + CH₄ → [the surface with 2 CH₃ on its Y atom and 2 F fewer] + HF", "eV": {"r²SCAN+rVV10": 3.02, "HSE06-D3(BJ)": 2.86, "rev-vdW-DF2": 2.93, "RPBE": 3.05, "ωB97M-V": 2.95}, "agreement": "The 4 methods with dispersion agree on the sign, and span 0.16 eV, or 5% of r²SCAN+rVV10's value. RPBE, without dispersion, has the same sign as r²SCAN+rVV10."}, {"quantity": "energy for the atom to leave with its ligands", "definition": "[the surface with 2 CH₃ on its Y atom and 2 F fewer] → [the surface without its Y atom and 3 F] + YF(CH₃)₂", "eV": {"r²SCAN+rVV10": 6.07, "HSE06-D3(BJ)": 5.58, "rev-vdW-DF2": 5.18, "RPBE": 2.84, "ωB97M-V": 6.22}, "agreement": "The 4 methods with dispersion agree on the sign, and span 1.04 eV, or 17% of r²SCAN+rVV10's value. RPBE, without dispersion, has the same sign as r²SCAN+rVV10."}, {"quantity": "energy for the atom to leave as its plain halide", "definition": "[the starting surface] → [the surface without its Y atom and 3 F] + YF₃", "eV": {"r²SCAN+rVV10": 6.57, "HSE06-D3(BJ)": 5.97, "rev-vdW-DF2": 5.6, "RPBE": 3.51, "ωB97M-V": 6.66}, "agreement": "The 4 methods with dispersion agree on the sign, and span 1.06 eV, or 16% of r²SCAN+rVV10's value. RPBE, without dispersion, has the same sign as r²SCAN+rVV10."}, {"quantity": "energy of the whole removal from this site", "definition": "[the starting surface] + 2 CH₄ → [the surface without its Y atom and 3 F] + YF(CH₃)₂ + 2 HF", "eV": {"r²SCAN+rVV10": 12.06, "HSE06-D3(BJ)": 11.24, "rev-vdW-DF2": 10.97, "RPBE": 8.84, "ωB97M-V": 12.08}, "agreement": "The 4 methods with dispersion agree on the sign, and span 1.11 eV, or 9% of r²SCAN+rVV10's value. RPBE, without dispersion, has the same sign as r²SCAN+rVV10."}, {"quantity": "energy of the whole removal from the bulk crystal", "definition": "[one Y atom's share of the bulk crystal] + 2 CH₄ → YF(CH₃)₂ + 2 HF", "eV": {"r²SCAN+rVV10": 10.31, "HSE06-D3(BJ)": 9.77, "rev-vdW-DF2": 9.49, "RPBE": 7.95, "ωB97M-V": 10.24}, "agreement": "The 4 methods with dispersion agree on the sign, and span 0.82 eV, or 8% of r²SCAN+rVV10's value. RPBE, without dispersion, has the same sign as r²SCAN+rVV10."}, {"quantity": "energy to take up the last ligand from another reagent", "definition": "[the surface with 1 CH₃ on its Y atom and 1 F fewer] + Al(CH₃)₃ → [the surface with 2 CH₃ on its Y atom and 2 F fewer] + AlF(CH₃)₂", "eV": {"r²SCAN+rVV10": 0.85, "HSE06-D3(BJ)": 0.82, "rev-vdW-DF2": 0.82, "RPBE": 0.98, "ωB97M-V": 0.84}, "agreement": "The 4 methods with dispersion agree on the sign, and span 0.03 eV, or 4% of r²SCAN+rVV10's value. RPBE, without dispersion, has the same sign as r²SCAN+rVV10."}, {"quantity": "energy of the whole removal from this site by that reagent", "definition": "[the starting surface] + 2 Al(CH₃)₃ → [the surface without its Y atom and 3 F] + YF(CH₃)₂ + 2 AlF(CH₃)₂", "eV": {"r²SCAN+rVV10": 7.72, "HSE06-D3(BJ)": 7.17, "rev-vdW-DF2": 6.77, "RPBE": 4.72, "ωB97M-V": 7.85}, "agreement": "The 4 methods with dispersion agree on the sign, and span 1.08 eV, or 14% of r²SCAN+rVV10's value. RPBE, without dispersion, has the same sign as r²SCAN+rVV10."}], "notes": ["In the search for the surface with 2 CH₃ on its Y atom and 2 F fewer, the learned potential met a form 1.40 eV below its own lowest, in which a ligand broke up or bonded to another atom than a metal's, and which DFT didn't calculate. That potential is unreliable where electrons pass to such a metal: it put a hydride on ZrF₄ 2.2 eV lower with its H moved to an F, which in r²SCAN+rVV10 is 2.7 eV higher.", "With 2 CH₃, a form with a ligand on a neighbouring atom may lie lower."], "states": {"about": "All of these are r²SCAN+rVV10's, unless a key names another method. An atom's number is its place in the cell, and a bonded neighbour is any atom within about 1.3 times the sum of the covalent radii. A slab's gap and edges are those of the whole thin slab at its k-points, surface states and underside included, so they aren't the material's own. Where a molecule has no bound empty level, its LUMO is a state of its box. The dipole is the whole cell's, and is positive where its positive end is on top. Numbers differ from state to state. Positions are those of the reacting atom, its ligands and their bonded neighbours, or of the atoms around a vacancy, with the vacuum along +z.", "each": [{"state": "the starting surface", "formula": "Y₃₆F₁₀₈", "bonded_neighbours_Å": {"Y27": "8 F at 2.22 to 2.46"}, "bonds_that_tie_it_to_the_surface_Å": {"Y27": [2.22, 2.22, 2.26, 2.27, 2.28, 2.32, 2.39, 2.46]}, "bader_charges_e": {"Y27": 2.43}, "gap_eV": {"r²SCAN+rVV10": 7.86, "HSE06-D3(BJ)": 9.2}, "band_edges_from_the_vacuum_eV": {"r²SCAN+rVV10": {"highest_filled": -9.48, "lowest_empty": -1.62}, "HSE06-D3(BJ)": {"highest_filled": -10.58, "lowest_empty": -1.39}}, "dipole_e_Å": 0.01, "positions_Å": "Y27 10.50 5.57 14.11; F57 12.57 6.51 14.15; F61 10.30 7.43 12.80; F67 8.23 6.51 14.16; F95 11.31 3.32 14.16; F101 11.38 5.33 11.98; F102 9.23 4.24 12.80; F124 10.25 7.39 15.37; F128 9.29 4.20 15.37"}, {"state": "the surface with 1 CH₃ on its Y atom and 1 F fewer", "formula": "Y₃₆CH₃F₁₀₇", "bonded_neighbours_Å": {"Y27": "F127 2.24, F101 2.26, F60 2.27, F123 2.27, F100 2.33, F94 2.40, F66 2.43, C144 2.58"}, "bonds_that_tie_it_to_the_surface_Å": {"Y27": [2.24, 2.26, 2.27, 2.27, 2.33, 2.4, 2.43]}, "ligands'_bonds_to_metal_atoms_Å": ["CH₃: C144–Y11 2.57, C144–Y27 2.58"], "rise_from_its_starting_place_Å": 0.0, "bader_charges_e": {"Y27": 2.37, "C144": -0.55, "sum over the ligands": -0.67}, "gap_eV": {"r²SCAN+rVV10": 5.06, "HSE06-D3(BJ)": 5.92}, "dipole_e_Å": 0.04}, {"state": "the surface with 2 CH₃ on its Y atom and 2 F fewer", "formula": "Y₃₆C₂H₆F₁₀₆", "bonded_neighbours_Å": {"Y27": "F100 2.25, F60 2.28, F122 2.28, F99 2.33, F126 2.39, F66 2.43, C147 2.59, C143 2.61"}, "bonds_that_tie_it_to_the_surface_Å": {"Y27": [2.25, 2.28, 2.28, 2.33, 2.39, 2.43]}, "ligands'_bonds_to_metal_atoms_Å": ["CH₃: C143–Y11 2.55, C143–Y27 2.61", "CH₃: C147–Y27 2.59, C147–Y28 2.56"], "rise_from_its_starting_place_Å": 0.01, "bader_charges_e": {"Y27": 2.33, "C143": -0.57, "C147": -0.56, "sum over the ligands": -1.35}, "gap_eV": {"r²SCAN+rVV10": 4.96, "HSE06-D3(BJ)": 5.84}, "band_edges_from_the_vacuum_eV": {"r²SCAN+rVV10": {"highest_filled": -6.6, "lowest_empty": -1.64}, "HSE06-D3(BJ)": {"highest_filled": -7.21, "lowest_empty": -1.37}}, "dipole_e_Å": 0.08, "positions_Å": "Y11 9.04 8.75 14.11; Y27 10.49 5.57 14.13; Y28 9.04 2.39 14.10; F60 10.32 7.43 12.83; F66 8.25 6.51 14.14; F99 11.37 5.32 11.98; F100 9.21 4.25 12.83; F122 12.56 6.51 14.16; F126 11.29 3.32 14.14; C143 10.30 7.46 15.91; H144 10.69 6.59 16.47; H145 11.02 8.25 16.15; H146 9.40 7.70 16.52; C147 9.25 4.17 15.93; H148 8.84 3.27 16.43; H149 10.17 4.33 16.53; H150 8.56 4.96 16.25"}, {"state": "CH₄", "formula": "CH₄", "bonded_neighbours_Å": {"H1": "C2 1.09"}, "bader_charges_e": {"H1": -0.01, "C2": 0.02}}, {"state": "HF", "formula": "HF", "bonded_neighbours_Å": {"H1": "F2 0.92"}, "bader_charges_e": {"H1": 0.72, "F2": -0.72}}, {"state": "the surface without its Y atom and 3 F", "formula": "Y₃₅F₁₀₅", "other_starts_relaxed_by_dft_lie_higher_by_eV": [0.08, 0.15], "bonded_neighbours_Å": {"F100": "Y27 2.15, Y29 2.22", "F60": "Y11 2.14, Y12 2.28", "F99": "Y12 2.16, Y26 2.18", "F124": "Y11 2.20, Y30 2.24", "F93": "Y25 2.17, Y27 2.21", "Y27": "F100 2.15, F96 2.20, F93 2.21, F103 2.22, F107 2.28, F125 2.28, F102 2.41", "Y11": "F60 2.14, F124 2.20, F70 2.23, F121 2.24, F64 2.25, F66 2.28, F57 2.48", "F56": "Y8 2.17, Y34 2.24"}, "gap_eV": {"r²SCAN+rVV10": 7.24, "HSE06-D3(BJ)": 8.47}, "dipole_e_Å": 0.33, "positions_Å": "Y11 9.01 8.77 13.99; Y27 9.16 2.35 14.03; F56 13.67 7.05 15.16; F60 10.40 7.58 12.88; F93 11.24 2.96 14.44; F99 11.41 5.34 11.85; F100 9.31 4.11 12.81; F124 8.19 6.81 14.54"}, {"state": "YF(CH₃)₂", "formula": "YC₂H₆F", "bonded_neighbours_Å": {"Y1": "F2 1.98, C7 2.34, C3 2.34"}, "bader_charges_e": {"Y1": 2.09, "F2": -0.77, "C3": -0.56, "C7": -0.56}, "homo_lumo_gap_eV": {"r²SCAN+rVV10": 3.39, "HSE06-D3(BJ)": 3.87}, "positions_Å": "Y1 9.18 7.76 8.42; F2 9.07 7.40 6.47; C3 7.17 7.32 9.52; H4 7.25 7.40 10.62; H5 6.42 8.06 9.23; H6 6.72 6.34 9.32; C7 9.81 9.96 8.89; H8 10.17 10.09 9.92; H9 10.57 10.38 8.23; H10 8.93 10.61 8.80"}, {"state": "YF₃", "formula": "YF₃", "bonded_neighbours_Å": {"Y1": "F2 1.99, F4 1.99, F3 1.99"}, "bader_charges_e": {"Y1": 2.32, "F4": -0.77}}, {"state": "Al(CH₃)₃", "formula": "AlC₃H₉", "bonded_neighbours_Å": {"Al1": "C2 1.95, C10 1.95, C6 1.95"}, "bader_charges_e": {"Al1": 2.35, "C10": -0.75}}, {"state": "AlF(CH₃)₂", "formula": "AlC₂H₆F", "bonded_neighbours_Å": {"Al1": "F2 1.66, C3 1.94, C7 1.94"}, "bader_charges_e": {"Al1": 2.41, "F2": -0.89, "C7": -0.77}}]}, "run_times": ["r²SCAN+rVV10 relaxation in our DFT code, with the learned potential PET-MAD choosing the steps, 9 runs (140 to 150 atoms): 48 to 191 s each on 16 vCPUs (AMD EPYC, Intel Xeon).", "r²SCAN+rVV10 single point in our DFT code, with a search for lower electronic states, 9 runs (140 to 150 atoms): 97 to 389 s each on 16 vCPUs (AMD EPYC, Intel Xeon).", "search for low forms with the learned potential PET-MAD and D3(BJ), 7 runs (140 to 150 atoms): 1,360 to 5,103 s each on 16 vCPUs (AMD EPYC).", "search for low forms with the learned potential PET-MAD and D3(BJ) (144 atoms): 2,673 s on 32 vCPUs (AMD EPYC).", "rev-vdW-DF2 single point in our DFT code, with a search for lower electronic states, 5 runs (140 to 150 atoms): 47 to 126 s each on 16 vCPUs (AMD EPYC, Intel Xeon).", "RPBE single point in our DFT code, with a search for lower electronic states, 5 runs (140 to 150 atoms): 35 to 53 s each on 16 vCPUs (AMD EPYC).", "HSE06-D3(BJ) single point in our DFT code, with a search for lower electronic states, 4 runs (140 to 150 atoms): 19 to 24 s each on one H200.", "ωB97M-V single point in our DFT code, with a search for lower electronic states, 4 runs (140 to 150 atoms): 54 to 89 s each on one H200.", "search for a molecule's low forms with the learned potential OrbMol-v2, 6 runs (2 to 13 atoms): 12 to 18 s each on 8 vCPUs (AMD EPYC, Intel Xeon).", "r²SCAN+rVV10 relaxation of a molecule in our DFT code, with the learned potential OrbMol-v2 choosing the steps, 6 runs (2 to 13 atoms): 12 to 36 s each on 16 vCPUs (AMD EPYC).", "r²SCAN+rVV10 single point of a molecule in our DFT code, with a search for lower electronic states, 6 runs (2 to 13 atoms): 32 to 57 s each on 8 vCPUs (AMD EPYC).", "rev-vdW-DF2 single point of a molecule in our DFT code, with a search for lower electronic states, 6 runs (2 to 13 atoms): 18 to 49 s each on 8 vCPUs (AMD EPYC).", "RPBE single point of a molecule in our DFT code, with a search for lower electronic states, 6 runs (2 to 13 atoms): 9 to 19 s each on 8 vCPUs (AMD EPYC).", "HSE06-D3(BJ) single point of a molecule in our DFT code, with a search for lower electronic states, 5 runs (2 to 13 atoms): 19 to 41 s each on 8 vCPUs (AMD EPYC).", "ωB97M-V single point of a molecule in our DFT code, with a search for lower electronic states, 3 runs (2 to 5 atoms): 66 to 103 s each on 8 vCPUs (AMD EPYC).", "HSE06-D3(BJ) single point in our DFT code, with a search for lower electronic states (140 atoms): 21 s on one H100.", "ωB97M-V single point in our DFT code, with a search for lower electronic states (140 atoms): 56 s on one H100.", "HSE06-D3(BJ) single point of a molecule in our DFT code, with a search for lower electronic states (10 atoms): 10 s on one H200.", "ωB97M-V single point of a molecule in our DFT code, with a search for lower electronic states, 3 runs (10 to 13 atoms): 18 to 19 s each on one H200.", "a run of our DFT code that needed more memory, 2 runs (10 to 13 atoms): 31 to 49 s each on 8 vCPUs (AMD EPYC).", "r²SCAN+rVV10 single point of the bulk crystal in our DFT code, with a search for lower electronic states (16 atoms): 11 s on 16 vCPUs (AMD EPYC).", "rev-vdW-DF2 single point of the bulk crystal in our DFT code, with a search for lower electronic states (16 atoms): 7 s on 16 vCPUs (AMD EPYC).", "RPBE single point of the bulk crystal in our DFT code, with a search for lower electronic states (16 atoms): 6 s on 16 vCPUs (AMD EPYC).", "HSE06-D3(BJ) single point of the bulk crystal in our DFT code, with a search for lower electronic states (16 atoms): 19 s on one H100.", "ωB97M-V single point of the bulk crystal in our DFT code, with a search for lower electronic states (16 atoms): 21 s on one H100."]}